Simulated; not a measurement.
{"formula": "Sc6RhCu2", "space_group": "Immm", "property": "relaxed structure and formation energy", "method": {"name": "r²SCAN", "program": "dft", "known_error": "On alloys and other crystals with few anions or none in our tests, it missed measured formation enthalpies by 0.05 eV per atom and volumes by 1.5% on average. Its competing phases and elements may have used any of our builds. Put on one zero, their energies agreed within 0.13 meV per atom in nine of ten, but about one magnetic run in fifty ended in another state."}, "notes": ["A learned potential took the relaxation's first steps, and DFT finished it. No distortion of lower symmetry was looked for, except any that an order of spins or orbitals brings, so the crystal may be unstable against one.", "The hull is built from a list of measured and predicted phases of these elements, in the same method. Most of those were relaxed by a learned potential and then loosely by DFT, which in a few left the potential's cell as it was.", "In our tests the cohesive energies of 22 transition metals missed by 0.4 eV per atom on average, and a compound carries its elements' errors in proportion.", "The states at the Fermi level are averaged over about 0.1 eV.", "A label such as Sc1 counts that element's sites, in the structure's order.", "The formation energy is relative to hcp Sc (ferromagnetic in r²SCAN, unlike the real metal; the moments lower that metal by about 40 meV per Sc atom), fcc Rh and fcc Cu.", "Our list of phases has no other structure of this formula, so none was compared."], "values": {"formation_energy_eV_per_atom": -0.345, "energy_above_hull_meV_per_atom": 37, "cohesive_energy_eV_per_atom": 4.5, "band_gap_eV": 0.0, "states_at_fermi_level_per_eV_per_atom": 0.78, "unenhanced_sommerfeld_coefficient_mJ_per_K2_per_mol_of_atoms": 1.84, "density_g_per_cm3": 4.73, "volume_Å3_per_atom": 19.5, "magnetic_order": "none", "dimensions_of_bonding": 3, "is_polar": false, "nearest_neighbours_Å": {"Cu–Cu": 2.25, "Sc–Cu": 2.63, "Sc–Rh": 2.7}, "neighbours": {"Sc1": "3 Cu (1 at 2.85 and 2 at 2.94 Å), 2 Rh at 2.85 and 3.59 Å and 9 Sc at 3.16 to 3.27 Å", "Sc2": "3 Cu (1 at 2.63 and 2 at 2.79 Å), 1 Rh at 3.00 Å and 9 Sc at 3.01 to 3.44 Å", "Sc3": "2 Cu at 2.67 and 2.88 Å, 2 Rh at 2.70 and 2.81 Å and 9 Sc at 3.16 to 3.44 Å", "Rh1": "8 Sc (4 at 2.81 and 4 at 2.85 Å) and 2 Cu at 3.16 Å", "Rh2": "12 Sc (4 at 2.70, 4 at 3.00 and 4 at 3.59 Å)", "Cu1": "1 Cu at 2.25 Å and 8 Sc (2 at 2.63, 2 at 2.88 and 4 at 2.94 Å)", "Cu2": "1 Cu at 2.49 Å, 8 Sc (2 at 2.67, 4 at 2.79 and 2 at 2.85 Å) and 1 Rh at 3.16 Å"}, "lowest_mixture_of_other_formulas": [{"formula": "Sc2Cu", "space_group": "Pnma", "share_of_atoms": 0.635, "formation_energy_eV_per_atom": -0.205, "structure_is_by_analogy": true}, {"formula": "Sc11Rh4", "space_group": "Fm-3m", "share_of_atoms": 0.26, "formation_energy_eV_per_atom": -0.601, "structure_is_by_analogy": true}, {"formula": "Sc5Rh4Cu", "space_group": "P4/mmm", "share_of_atoms": 0.104, "formation_energy_eV_per_atom": -0.909, "structure_is_from": "OQMD"}], "energy_above_that_mixture_meV_per_atom": 37}, "structure": {"cell": {"a": 8.687, "b": 8.803, "c": 9.177}, "sites": [["Sc", "8l", 0, 0.1793, 0.2589], ["Sc", "8m", 0.3265, 0, 0.2832], ["Sc", "8n", 0.2578, 0.1923, 0], ["Rh", "2a", 0, 0, 0], ["Rh", "2b", 0, 0.5, 0.5], ["Cu", "4f", 0.3706, 0.5, 0], ["Cu", "4g", 0, 0.3585, 0]], "relaxed_in": "r²SCAN", "before_relaxation": {"source": "a calculated one from the Alexandria database", "space_group": "Immm", "cell": {"a": 8.785, "b": 8.793, "c": 9.204}, "sites": [["Sc", "8l", 0, 0.1786, 0.26], ["Sc", "8m", 0.3266, 0, 0.2811], ["Sc", "8n", 0.2568, 0.1928, 0], ["Rh", "2a", 0, 0, 0], ["Rh", "2b", 0, 0.5, 0.5], ["Cu", "4f", 0.3688, 0.5, 0], ["Cu", "4g", 0, 0.358, 0]]}}, "notes_on_the_results": {"notes": ["No lower state came from starting with parallel or opposed spins. The first, coarse run had moments, which died in the relaxation."]}, "run_times": {"relaxation_and_ground_state": ["The learned potential PET-MAD, first guess at the structure, which DFT may not use (18 atoms): 12 s on 4 vCPUs (AMD EPYC).", "r²SCAN single point, 2 runs (18 atoms): 21 s (96 k-points, light settings) and 40 s (3×3×3 k-mesh, spin-polarised) on 4 vCPUs (Intel Xeon).", "r²SCAN single point, 10 runs (18 atoms): from 8 s to 33 s (both of those: 96 k-points, spin-polarised, light settings) on 16 vCPUs, summing to 3.2 min.", "r²SCAN relaxation, 2 runs (18 atoms, 108 k-points, spin-polarised, 7 steps): 63 to 71 s each on 16 vCPUs (Intel Xeon).", "r²SCAN single point with band energies (18 atoms, 5×5×5 k-mesh, bands at 153 k-points): 44 s on 16 vCPUs (Intel Xeon).", "Together these used 1.7 vCPU-hours."]}}